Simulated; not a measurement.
{"formula": "HgCdSeS", "space_group": "R3m", "property": "surface energy and band edges", "of": {"face": "(0 1 -1 8)", "terminations": ["HgCdSeS, with HgCdSeS at 2.12 Å beneath it as cut", "HgCdSeS, with HgCdSeS at 2.12 Å beneath it as cut"]}, "method": {"name": "r²SCAN+rVV10 on a slab, with HSE06 for the band edges that are marked so", "program": "dft", "known_error": "In our tests on ten faces, ionisation energies were on average 0.4 eV off in HSE06 and 0.8 in r²SCAN, and up to 1.1 and 1.7 too low (MgO), and seven faces' affinities 0.3 and 0.4 eV off on average, and up to 0.9 and 1.2; the surface energy is untested."}, "notes": ["The cut breaks 2.0 Cd–S (2.56 Å), 2.0 Cd–Se (2.65 Å), 2.0 Hg–S (2.55 Å) and 2.0 Hg–Se (2.64 Å) bonds per nm², for the two new faces together.", "The slab's two sides end in the same planes, but their atoms may lie differently, so its energy and stress are their means, and any pair of numbers has one for each.", "The slab is bare and stoichiometric. A learned potential (PET-OMat) chose its cut and starting positions, from which r²SCAN+rVV10 relaxed it, with its middle held. A reconstruction may have been missed.", "The remaining notes are on the crystal's structure and ground state.", "The ground state's two gaps alone don't show whether spin–orbit coupling has inverted the bands."], "caution": "Some of these results are doubtful; see the notes after them.", "structure": {"cell": {"a": 4.239, "c": 20.782}, "sites": [["Hg", "3a", 0, 0, 0], ["Cd", "3a", 0, 0, 0.4917], ["Se", "3a", 0, 0, 0.6192], ["S", "3a", 0, 0, 0.1227]], "relaxed_in": "r²SCAN+rVV10", "starting_structure": "a calculated one from the Alexandria database", "slab": {"atoms": 40, "thickness_A": 21.2, "surface_cell": {"a": 4.24, "b": 11.99, "gamma": 90.0}}}, "values": {"mean_surface_energy_J_per_m2": 0.4, "ionisation_energy_eV": [5.55, 5.68], "electron_affinity_eV": [5.39, 5.51], "ionisation_energy_hse06_eV": [5.82, 5.95], "electron_affinity_hse06_eV": [5.13, 5.26], "mean_tensile_surface_stress_averaged_over_directions_N_per_m": 0.3, "outer_atoms_move_out_from_slab_middle_A": [{"Cd": -0.64, "Se": 0.32, "S": 0.05, "Hg": -0.46}, {"Cd": -0.62, "Se": 0.25, "S": 0.07, "Hg": -0.56}]}, "ground_state": {"method": "r²SCAN+rVV10", "program": "dft", "energy_above_hull_meV_per_atom": 37, "magnetic_order": "none"}, "notes_on_the_results": {"notes": ["The values leave out spin–orbit coupling, which takes the crystal's gap from 0.17 to 0.09 eV, and can move both band edges. If it inverts the bands, the real face may have states that cross the gap.", "Another cut of this face gives 0.47 J/m², as the mean of its two sides.", "The remaining notes are on the crystal's structure and ground state.", "In r²SCAN+rVV10, a gap as narrow as this crystal's is often half the real one, or less."]}, "run_times": {"this_property": ["The learned potential PET-OMat, first guess at the structure, which DFT may not use (4 atoms): 7 s on 4 vCPUs (Intel Xeon).", "The learned potential PET-OMat, screening and relaxations of candidate slabs, 4 runs (at most 128 atoms): from 33 s (1 face) to 4.4 min (12 faces) on 16 vCPUs, summing to 6.8 min.", "r²SCAN+rVV10 relaxation in a fixed cell, 8 runs (cell with vacuum): from 31 s (28 atoms, 9 k-points, 6 steps) to 97 s (40 atoms, 12 k-points, 6 steps) on 16 vCPUs (AMD EPYC), summing to 8.4 min.", "r²SCAN+rVV10 single point, 22 runs: from 23 s (28 atoms, 8 k-points, cell with vacuum) to 4.0 min (56 atoms, 49 k-points, cell with vacuum) on 16 vCPUs (AMD EPYC), summing to 26 min.", "r²SCAN+rVV10 single point, 7 runs: from 15 s (4 atoms, 256 k-points) to 1.8 min (4 atoms, 2,002 k-points) on 4 vCPUs (AMD EPYC), summing to 5.5 min.", "r²SCAN+rVV10 single point with band energies, 4 runs (cell with vacuum): from 78 s (28 atoms, 28 k-points, bands at 26 k-points) to 1.8 min (40 atoms, 21 k-points, bands at 21 k-points) on 16 vCPUs (AMD EPYC), summing to 6.0 min.", "r²SCAN+rVV10 single point with band energies (4 atoms, 196 k-points, bands at 1 k-point): 10 s on 4 vCPUs (AMD EPYC).", "HSE06 single point with band energies, 2 runs (4 atoms, 196 k-points): 17 s (bands at 1 k-point) and 19 s (bands at 3 k-points) on 16 vCPUs (AMD EPYC).", "HSE06 single point, 3 runs (28 atoms, cell with vacuum): from 13 min (9 k-points) to 20 min (8 k-points) on 16 vCPUs, summing to 49 min.", "Together these used 26 vCPU-hours.", "These runs were for 7 cuts of its faces together."]}}